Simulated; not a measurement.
{"step": "CoCl2* → CoCl* + Cl*", "covered_by": "CH3*, 6 in the cell, or 5.4 a nm²", "face": "CoSi₂(111)", "about": "Part of a network of reactions for the thermal atomic layer deposition of CoSi2 on itself. The slab was cut from the crystal at rev-vdW-DF2's lattice (a = 5.349 Å), and is 10.7 Å thick, with its lowest 50% of atoms held and Si outermost. In rev-vdW-DF2 it had the lowest surface energy of 18 endings of 9 low-index faces that aren't polar, each in its smallest cell, at chemical potentials midway between those of the film's equilibria with its two neighbouring solids. In rev-vdW-DF2's tests of this slab with Cl, CO and an adatom, a finer k-mesh than the energies' moved an energy of adsorption by up to 0.02 eV (1.6%), a wider cell (where the site was the same) by 0.01 eV (1.2%), and more held layers by 0.09 eV (7.5%), where the percentages are of those energies' mean size.", "method": "Plane-wave PAW DFT in our DFT code. rev-vdW-DF2 made the structures and vibrations, from starts that learned potentials proposed, and r²SCAN+rVV10, optB88-vdW and RPBE are single points on those structures. optB88-vdW is close kin to rev-vdW-DF2, so their agreement shows little. RPBE has no dispersion, so it binds large fragments too weakly, to the slab and to each other. A star marks what is adsorbed. Energies are electronic, with no zero-point energy unless they say so. PET-MAD ran with D3 dispersion. The slab is Co36Si72, with its lowest 54 atoms held, in a cell of 1.12 nm² by 27.5 Å, with a dipole correction. Its k-mesh is 2×2 shifted for structures and 3×3 shifted for energies, which are extrapolated from a Gaussian smearing of 0.2 eV. Each energy had a search for lower electronic states. rev-vdW-DF2's also tested for a magnet, and the other methods have spin only where it found one. In a bond or a structure the slab's atoms are marked (s) and the layer's (l), and z is from the slab's highest atom under the layer alone. Atoms count as bonded within 1.22 times the sum of their covalent radii plus 0.1 Å, and hollows of different stacking aren't told apart. Wavenumbers are with the slab held still, so by the reduced mass the stretch of a bond to one of its atoms is too low, by up to about half where that atom is much the lighter. The layer is held still too, so the stretch of a heavy atom's bond to one of its light atoms can be several times too low. The layer's copies are spectators, and whatever the equation names is added to them. Every structure has that same count, which stay whole on the slab but are arranged anew, and its energy is taken against the layer alone, as its own search arranged it, which needn't be the lowest way. What is added can squeeze the spectators into the rest of a small cell, which can cost more than on a wide face at this coverage. Only a metal atom that is added, bare or in a complex, may bond to spectators, and not if one of its ligands is their like. Any other bond to one counts as another species, and so as another step. Whether such a layer would form, or last at a process's temperature, isn't tested here. Each reactant and product is at its lowest found, in a cell of its own with the whole layer. But CoCl2* was sought by landing the free molecule, so a lower form may lie behind a barrier. A path may pass through such a form, and the values still count from the given one.", "the_layer_alone_in_rev-vdW-DF2": {"copies_by_their_bonds": {"C to 1 Si": 6}, "it_rebuilds_the_face": "It moves atoms of the slab by up to about 0.9 Å."}, "search": "The learned potential PET-MAD began 18 scans and 40 guesses with the bonds half made, tried tops in 64 further arrangements of the spectators, and refined the lowest. DFT tried 2 of its lowest paths, and a lower one may exist. Moves between sites, of the spectators too, are taken to be faster than the step.", "known_errors": ["Against 15 barriers of small molecules on Ru, Rh, Ir and NiAl, derived from measurements (three are those of functionals that match molecular beams, one of them RPBE), the mean absolute error was 0.41 eV (46% of the mean size) in rev-vdW-DF2, 0.50 (55%) in r²SCAN+rVV10, 0.35 (39%) in optB88-vdW and 0.16 (18%) in RPBE. On average rev-vdW-DF2 put the 7 from the gas 0.56 eV (77%) too low, the 5 splittings on the surface 0.29 eV (31%) too low and the 3 recombinations 0.28 eV (22%) too high. In rev-vdW-DF2, 29 differences between them of over 0.2 eV (0.87 on average) were 58% off, and 86% had the right sign. So rev-vdW-DF2 missed our pass mark (0.2 eV and 25%, with differences under 50% off and 85% right in sign). RPBE met it. Trends between faces are barely tested. No measured case had a halogen, a precursor or a large ligand, or was on Mo or a silicide.", "In all 26 whole reactions that were checked against tabulated enthalpies (of metal halides, carbonyls and RuO₄), all four methods put the way from the gaseous precursor to the film too far uphill, by a mean 1.6 to 1.9 eV a molecule (47% to 57% of the mean size). Their spread doesn't show this error, and how it's shared among the steps is unknown.", "That check is of clean faces. Among spectators only two values were checked, water's binding among O on Ru and CO's barrier to burning among O on Rh (with 0.44 of a layer, against the measured 0.5), and the mean absolute error was 0.18 eV (20% of the mean size) in rev-vdW-DF2, 0.33 (37%) in r²SCAN+rVV10, 0.18 (21%) in optB88-vdW and 0.27 (30%) in RPBE. These are too few for a pass.", "A lower arrangement may exist. A fragment that is no step's reactant has seldom had such a start.", "Of 161 random states and tops on covered faces, a search twice as long from another seed found one lower by over 0.1 eV for 29 (18%), by 1.12 eV at most, and only a higher one for 25. It found one for 1 of the 2 that had none.", "In 14 random cases with no spin in the narrower cells, VASP's r²SCAN+rVV10 gave the saddles' heights over their two ends within 0.008 eV of this program's on average (1.0% of their mean size), and 0.04 eV at worst."], "outcome": "The top is a saddle that was converged on DFT's forces, with a negative curvature along its mode. DFT relaxations from its two sides gave the structures before and after it. Those could stop at 0.05 eV/Å, so either may be a shelf and no true minimum.", "top_above_the_reactants_eV": {"covered": {"rev-vdW-DF2": 0.56, "r²SCAN+rVV10": 0.55, "optB88-vdW": 0.48, "RPBE": 0.63, "range": "0.15 eV, 27% of their mean size (0.08 eV without RPBE)"}, "clean": {"rev-vdW-DF2": 0.24, "r²SCAN+rVV10": 0.3, "optB88-vdW": 0.26, "RPBE": 0.31}}, "top_above_the_free_molecule_eV": {"covered": {"rev-vdW-DF2": -3.43, "r²SCAN+rVV10": -2.78, "optB88-vdW": -3.41, "RPBE": -1.91, "range": "1.52 eV, 53% of their mean size (0.65 eV without RPBE)", "signs": "agree"}, "clean": {"rev-vdW-DF2": -3.31, "r²SCAN+rVV10": -2.69, "optB88-vdW": -3.11, "RPBE": -2.06}}, "top_above_the_products_eV": {"covered": {"rev-vdW-DF2": 0.95, "r²SCAN+rVV10": 0.79, "optB88-vdW": 0.95, "RPBE": 1.05, "range": "0.26 eV, 28% of their mean size (0.16 eV without RPBE)"}, "clean": {"rev-vdW-DF2": 0.3, "r²SCAN+rVV10": 0.37, "optB88-vdW": 0.3, "RPBE": 0.36}}, "reaction_energy_eV": {"covered": {"rev-vdW-DF2": -0.39, "r²SCAN+rVV10": -0.24, "optB88-vdW": -0.47, "RPBE": -0.43, "range": "0.23 eV, 60% of their mean size (0.23 eV without RPBE)", "signs": "agree"}, "clean": {"rev-vdW-DF2": -0.06, "r²SCAN+rVV10": -0.07, "optB88-vdW": -0.04, "RPBE": -0.05}}, "rise_of_the_top_from_the_clean_face_eV": {"rev-vdW-DF2": -0.12, "r²SCAN+rVV10": -0.09, "optB88-vdW": -0.29, "RPBE": 0.15, "range": "0.44 eV, 271% of their mean size (0.20 eV without RPBE)", "signs": "differ, but only by RPBE's"}, "entrance": "PET-MAD pressed the molecule through the layer onto the slab and lifted it off in several ways, and DFT relaxed only the highest point of the lowest one or two, with the height of its centre held and springs that keep its bonds from stretching far, which can raise it. A point whose layer then moved by over 0.8 Å is passed over, so the easiest way in may be lower. It lay 2.7 Å from the slab, and at -0.77 eV against the free molecule in rev-vdW-DF2. So no clear barrier over the gas was seen, but the potential may hide one further in. The layer moved by up to 0.4 Å in that relaxation, so a point further in may lie higher.", "rates": {"about": "By transition-state theory, at kT/h over the highest in free energy of the top and the two sides, with no tunnelling, diffusion or count of equivalent paths. Where two fragments meet, a constant is per site, and is to be multiplied by both coverages. The adsorbate's atoms vibrate harmonically on a rigid slab, with imaginary modes and those under 50 cm⁻¹ raised to that, which understates the entropy of what is loosely bound. They leave out the layer's own vibrations and the entropy of its arrangements.", "°C": [200, 300, 400], "forward": {"rev-vdW-DF2_zero_point_change_to_the_top_eV": -0.01, "rev-vdW-DF2_prefactor_over_the_top_at_300_°C_per_s": "2.8e+12", "log10_rate_constant_per_s": {"rev-vdW-DF2": [6.5, 7.6, 8.3], "r²SCAN+rVV10": [6.6, 7.6, 8.4], "optB88-vdW": [7.4, 8.3, 8.9], "RPBE": [5.8, 7.0, 7.8], "range": [1.6, 1.3, 1.1], "range_without_RPBE": [0.9, 0.7, 0.6]}}, "backward": {"rev-vdW-DF2_zero_point_change_to_the_top_eV": -0.01, "rev-vdW-DF2_prefactor_over_the_top_at_300_°C_per_s": "3.2e+12", "log10_rate_constant_per_s": {"rev-vdW-DF2": [2.5, 4.3, 5.5], "r²SCAN+rVV10": [4.2, 5.7, 6.7], "optB88-vdW": [2.5, 4.2, 5.5], "RPBE": [1.3, 3.3, 4.7], "range": [2.9, 2.4, 2.0], "range_without_RPBE": [1.7, 1.5, 1.2]}}, "from_the_gas": {"about": "Of an ideal gas that is trapped at every collision, and then either leaves or takes this step, on 15 sites a nm². It assumes a free way to where the path begins, which may be a ready hole in the layer, so the real chance may be orders of magnitude lower.", "collisions_per_site_and_s_at_10_Pa": [7100.0, 6400.0, 5900.0], "log10_chance_per_collision_if_the_way_in_is_free": {"rev-vdW-DF2": [0.0, 0.0, 0.0], "r²SCAN+rVV10": [0.0, 0.0, 0.0], "optB88-vdW": [0.0, 0.0, 0.0], "RPBE": [0.0, 0.0, 0.0], "range": [0.0, 0.0, 0.0], "range_without_RPBE": [0.0, 0.0, 0.0]}}}, "in_rev-vdW-DF2": {"apart": {"CoCl2*": "Co to 3 Co and 4 Si; Cl to 1 Si (×2)", "CoCl*": "Co to 3 Co and 4 Si; Cl to 1 Si", "Cl*": "Cl to 1 Si"}, "along_the_path": {"before": {"eV_against_the_top_on_the_structures_mesh": -0.41, "parting_Co1–Cl2_Å": 2.48, "bonded": "Co to 3 Co and 4 Si; Cl to 1 Si (×2)"}, "top": {"eV_against_the_top_on_the_structures_mesh": 0.0, "parting_Co1–Cl2_Å": 3.53, "bonded": "Co to 3 Co and 4 Si; Cl to 1 Si (×2)"}, "after": {"eV_against_the_top_on_the_structures_mesh": -0.04, "parting_Co1–Cl2_Å": 3.71, "bonded": "Co to 3 Co and 4 Si; Cl to 1 Co and 1 Si; Cl to 1 Si"}}, "at_the_top": {"bonds_to_the_slab_Å": {"Co1–Si(s)": [2.2, 2.22, 2.28, 2.29], "Co1–Co(s)": [2.6, 2.65, 2.71], "Cl2–Si(s)": [2.17], "Cl3–Si(s)": [2.32]}, "own_bonds_Å": {"Co1–Cl3": 2.34}, "bader_charge_e": -1.5, "bader_charges_e": {"Co1": -0.2, "Cl2": -0.68, "Cl3": -0.62}, "work_function_eV": {"the_layer_alone": 4.23, "with_it": 4.61}, "moment_of_the_cell_μB": 0.56, "wavenumbers_cm-1": "47 95 106 114 173 218 220 271 276", "to_the_nearest_spectators_Å": ["Cl3–H(l) 2.75", "Cl2–H(l) 2.80", "Cl2–H(l) 2.90"], "structure_Å": "Co1 0.00 0.00 0.57; Cl2 -2.75 1.73 1.96; Cl3 1.42 0.91 2.20; Si(s) -0.02 0.09 -1.63; Co(s) -1.90 -0.94 -0.93; Co(s) -0.06 2.25 -0.93; Co(s) 1.83 -1.02 -1.05; Si(s) 1.86 1.18 -0.06; Si(s) -1.89 1.16 0.05; Si(s) -0.06 -2.14 -0.01; H(l) 3.42 -0.97 2.19; H(l) -0.85 3.76 2.27; H(l) -3.80 -0.97 2.24"}}, "doubts": ["Some of these results are doubtful; see the notes after them."], "notes_on_the_results": {"doubts": ["CoCl2*, with the layer, moves an atom of the slab by about 0.93 Å, so it doesn't simply lie on the face as that was cut.", "CoCl*, with the layer, moves an atom of the slab by about 0.86 Å, so it doesn't simply lie on the face as that was cut.", "Cl*, with the layer, moves an atom of the slab by about 0.93 Å, so it doesn't simply lie on the face as that was cut.", "On a rigid slab the saddle has no imaginary mode, so its lowest one is left out of the rates.", "The top, with the layer, moves an atom of the slab by about 0.86 Å, so it doesn't simply lie on the face as that was cut."]}, "run_times": ["a search for a fragment's layers with the learned potential PET-MAD (168 atoms): 4,833 s on 16 vCPUs (AMD EPYC).", "anneals by molecular dynamics, and relaxations with a learned potential, and not DFT (132 atoms): 98 s on one shared H100.", "relaxations with a learned potential, and not DFT (132 atoms): 2 s on one shared H100.", "rev-vdW-DF2 relaxation of a slab in our DFT code, 5 runs (132 atoms): 60 to 182 s each on 16 vCPUs (AMD EPYC).", "rev-vdW-DF2 single point on a slab in our DFT code, with a search for lower electronic states, 2 runs (132 atoms): 100 to 344 s each on 16 vCPUs (AMD EPYC, Intel Xeon).", "a search for a fragment's poses with the learned potential PET-MAD (111 atoms): 1,272 s on 16 vCPUs (AMD EPYC).", "a search for a step's saddles with the learned potential PET-MAD, 2 runs (111 to 135 atoms): 918 to 3,457 s each on 16 vCPUs (AMD EPYC, Intel Xeon).", "a search for a fragment's poses among spectators with the learned potential PET-MAD (135 atoms): 1,765 s on 16 vCPUs (AMD EPYC).", "rev-vdW-DF2 search for a saddle and its ends in our DFT code, with the learned potential PET-MAD choosing the steps (135 atoms): 1,228 s on 16 vCPUs (AMD EPYC).", "r²SCAN+rVV10 single point on a slab in our DFT code, with a search for lower electronic states (132 atoms): 192 s on 16 vCPUs (AMD EPYC).", "optB88-vdW single point on a slab in our DFT code, with a search for lower electronic states (132 atoms): 50 s on 16 vCPUs (AMD EPYC).", "RPBE single point on a slab in our DFT code, with a search for lower electronic states (132 atoms): 42 s on 16 vCPUs (AMD EPYC).", "rev-vdW-DF2 single point on a slab in our DFT code, with a search for lower electronic states (135 atoms): 331 s on 32 vCPUs (AMD EPYC).", "r²SCAN+rVV10 single point on a slab in our DFT code, with a search for lower electronic states (135 atoms): 477 s on 32 vCPUs (AMD EPYC).", "optB88-vdW single point on a slab in our DFT code, with a search for lower electronic states (135 atoms): 315 s on 32 vCPUs (AMD EPYC).", "RPBE single point on a slab in our DFT code, with a search for lower electronic states (135 atoms): 127 s on 32 vCPUs (AMD EPYC).", "rev-vdW-DF2 force constants of an adsorbate by finite differences in our DFT code (135 atoms): 1,033 s on 16 vCPUs (Intel Xeon)."]}